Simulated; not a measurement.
{"formula": "Hg4Te3S", "space_group": "R3m", "property": "optical response and colour of a metal", "method": {"name": "r²SCAN+rVV10", "program": "dft", "known_error": "In our tests on 21 metals, its reflectance near 633 nm missed the measured one by 4 percentage points in the median, but by 19 to 28 in copper, TiN and AuAl₂, and in an earlier test by 38 in VN."}, "notes": ["The spectrum is that of independent particles, without local fields or spin–orbit coupling. The free electrons' damping isn't calculated, but taken as 0.1 eV. The transitions between bands are smeared by 0.1 eV, and their lifetimes, which would smooth peaks and dips, are left out.", "A reflectance is a flat surface's at normal incidence, and the colour is that of its mirror reflection in daylight. They and ε are means over polarisations. The film is free-standing and has that mean ε, and the sunlight is AM1.5G. The sphere is far smaller than the wavelength, and a value for a range is a mean over photon energy."], "caution": "Some of these results are doubtful; see the notes after them.", "values": {"unscreened_plasma_energy_of_free_electrons_eV": null, "polarisation_of_plasmon_and_onset": "none, as they are those of the mean ε", "lowest_plasmon_eV": null, "interband_onset_eV": null, "reflectance_percent": {"450 nm": 33, "550 nm": 37, "633 nm": 38, "650 nm": 37}, "permittivity_at_633_nm": {"ε1": 12, "ε2": 9.7}, "interband_ε2": {"0.5 eV": 3.7, "0.75 eV": 3.5, "1 eV": 4.9, "1.25 eV": 4.9, "1.5 eV": 5.1, "2 eV": 10, "3 eV": 7.6, "5 eV": 8.4}, "colour_CIELAB": {"L*": 67, "a*": 0, "b*": 5, "C*": 5}, "sunlight_absorbed_by_an_opaque_piece_percent": 66, "daylight_through_a_10_nm_film_percent": 39, "width_of_hyperbolic_range_eV": 0.0, "absorption_of_a_small_sphere_in_water_um2_per_um3": {"400 to 700 nm": 13, "700 to 1350 nm": 2.8}, "mean_interband_ε2_from_800_to_2500_nm": 4.4}, "structure": {"cell": {"a": 4.507, "c": 44.152}, "sites": [["Hg", "3a", 0, 0, 0], ["Hg", "3a", 0, 0, 0.2458], ["Hg", "3a", 0, 0, 0.492], ["Hg", "3a", 0, 0, 0.7386], ["Te", "3a", 0, 0, 0.1824], ["Te", "3a", 0, 0, 0.4287], ["Te", "3a", 0, 0, 0.9359], ["S", "3a", 0, 0, 0.6809]], "relaxed_in": "r²SCAN+rVV10", "starting_structure": "a calculated one from the Alexandria database"}, "ground_state": {"method": "r²SCAN+rVV10", "program": "dft", "energy_above_hull_meV_per_atom": 41, "magnetic_order": "none"}, "notes_on_the_results": {"notes": ["In this method it is a semimetal, whose few free carriers depend on how the Fermi level is smeared. Their plasma energy comes out about 0.2 eV (0.3 across c and 0.2 along c), which is too rough to count as a value, and the plasmon gets none either.", "Up to 8 eV, the mean ε₂ of the transitions between bands has local peaks of 11 at 2.2 eV, 10 at 4.6 eV and 7.8 at 6.3 eV. It is already over 1 at 0.3 eV, the lowest energy that is looked at, so no onset is given.", "The absorption of a small sphere of it in water has no strong, clear peak between 0.5 and 5 eV, but rises to 53 μm² per μm³ by 5 eV. The sphere's plasmon needs ε₁ near −3.5 and a small ε₂.", "From 5.12 eV to 5.23 eV, ε₁ is negative for one polarisation and positive for another, and that is the widest of several such stretches. But to count as hyperbolic it has to be larger in size than ε₂ in both, and no such range is 0.05 eV wide. Within that stretch it comes nearest at 5.17 eV, where ε is −0.20 + 7.0i across c and 0.20 + 6.8i along c.", "The remaining notes are on the crystal's structure and ground state.", "The ground state's bands, in r²SCAN+rVV10, touch or overlap only slightly, and that functional can close a real gap."]}, "run_times": {"this_property": ["r²SCAN+rVV10 single point with independent-particle optics (8 atoms, 256 k-points, 70 empty bands): 23 min on 16 vCPUs (AMD EPYC)."]}}